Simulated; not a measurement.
{"property": "core-level binding energies and their shifts (XPS)", "surface": "amorphous Al₂O₃ with 7.2 OH per nm²", "species": "GaEt3 (triethylgallium), adsorbed whole. Its Ga is bonded to 1 O of the surface.", "structure_from": "r²SCAN+rVV10 in our DFT code relaxed it, after a search with a learned potential. It's the lowest structure found in which the adsorbate stays whole, and its reactions, which may lead lower, weren't searched for. In that functional it lies at -1.48 eV from the clean slab and the free adsorbate.", "series": ["Core levels after adsorption of compounds of Ga on amorphous Al₂O₃ with 7.2 OH per nm², changing the ligands", "Core levels after adsorption of GaEt3 on hydroxylated amorphous oxides, changing the oxide"], "slab": "The slab was cut from a glass that the learned potential PET-MAD-S 1.6 quenched from the melt, and that r²SCAN+rVV10 relaxed to zero stress. Its lower part is held, and carries three split water molecules. That potential placed the water, and annealed the slab, and r²SCAN+rVV10 then chose among several forms. Here its cell has 36 Al, 61 O, 29 H, Ga and 6 C in all, on 1.11 nm², which makes 0.90 of the added species per nm². This is one patch of 1.1 nm² of one glass, whose sites differ from each other and from other patches'. The clean face is metastable, as a rearranged form of a slab of 111 atoms lies about 1.0 eV lower in r²SCAN+rVV10.", "definition": "A binding energy is the energy that takes one electron out of that atom's core shell, with the other electrons relaxed and the nuclei held, as in the main line of an X-ray photoelectron spectrum (XPS). It counts from the clean face's vacuum level, with the substrate's own lines held where they are on the clean face, as spectra are aligned in practice. A measured spectrum counts from the sample's Fermi level, and so lies several eV lower, so it's the distances between the lines here, the substrate's included, that compare with one. A shift is this line less the other, so that a positive one is a higher binding energy. Its initial-state part is the change in the depth of the shell's Kohn–Sham level without a hole, and its final-state part is the rest, which is negative where the hole is better screened. Satellites, multiplets and vibrations are left out.", "method": "Plane-wave PAW DFT in VASP 6.6.1, in r²SCAN, HSE06 and PBEsol, all on that one structure, with a cutoff of 450 eV, real-space projectors, Gaussian smearing of 0.05 eV, the Γ point, and the Coulomb kernel cut off across the vacuum. The PAW files are Al_GW, O, H, Ga_d and C. Each energy is the difference of two self-consistent total energies, with and without the hole (ΔSCF). The hole is spherical and has no spin, and the rest of the core is frozen. The runs have no spin. The electron leaves the slab. Our own classical correction turns the thin slab, with a hole in every cell, into a thick solid with one hole. It treats the hole as a charge in a layered dielectric (after Komsa and Pasquarello, Phys. Rev. Lett. 110, 095505, 2013), whose permittivity is the slab's own answer to a field in r²SCAN. With a hole the bands' fillings are held, with few or no empty bands, so VASP's warnings of too few bands and of their order are expected. The energy is minimised until a step gains under 3 meV, or for at most 16 steps (twice, if those still gain over 30), in PBEsol from the ground state's orbitals, and then in each other functional from the last one's. That aims at the state which grows out of the ground state, though where the hole pulls an empty level down, electrons can drift into it. Charges are Bader's, from critic2, and count the hole's own. They're only a rough guide to a shift, since a hole makes its atom's basin swell, and the border between two atoms of one element moves easily. So a species' gain of Bader electrons overstates what the hole draws from the slab, most of all where its atom is bonded to the surface. A bond here is a distance within about 0.4 Å of the sum of two covalent radii.", "scale": "The calculation gives only differences, so each functional is made to match one measured line of each element, which no shift depends on: Ga 2p3/2 at 1116.4 eV from the Fermi level in gallium (as given by the X-Ray Data Booklet), with HSE06 made to match r²SCAN on GaMe3 gas instead; C 1s at 290.84 eV in CH4 gas (as given by Wang and Chong, 2025); O 1s at 539.9 eV in H2O gas (as given by Ozaki et al., 2016); Al 2p3/2 at 72.7 eV from the Fermi level in aluminium (as given by Preobrajenski et al., 2021), with HSE06 made to match r²SCAN on AlCl3 gas instead. ", "known_errors": "Our lab check was on OH, water and small molecules on oxides, half of them on TiO₂. r²SCAN missed 14 measured shifts between two lines of one element in one sample by 0.30 eV on average, or 11% of their mean size (HSE06 by 0.31 eV and PBEsol by 0.29 eV), and by 1.1 at most, and had the right sign in 14 of the 14 of 0.2 eV or more. It missed 4 distances between lines of unlike elements by 0.34 eV on average, or 0.16% (HSE06 by 0.26 eV and PBEsol by 0.53 eV), and by 0.5 at most. That met our own marks. It had no case like this one, with such a species on this sort of substrate, so these values' errors may be larger. The scale of Ga and Al is set in a metallic crystal, and carries over to other materials less well. On such scales r²SCAN's binding energies of gases were off from measurements by -0.1 to +0.1 eV for Sn, -1.2 to -0.3 eV for Ti, -1.1 to -0.3 eV for Cr, +0.3 to +0.4 eV for Fe and +0.2 to +0.9 eV for Co (at most 0.3%), and no other element was tested. A distance between such a line and another element's has that error too, and shifts between like compounds should be surer. On the molecules by which we chose the PAW files, r²SCAN's shifts differed on average from those of all-electron PySCF, whose whole core relaxes, by 0.04 eV for Ga (2%; 4 molecules; 0.29 eV in the final-state part alone), 0.05 eV for C (1%; 10 molecules; 0.03 eV in the final-state part alone), 0.03 eV for O (2%; 8 molecules; 0.05 eV in the final-state part alone) and 0.15 eV for Al (6%; 6 molecules; 0.09 eV in the final-state part alone). In tests on a few insulators and semiconductors, a line moved by 0.03 eV on average and 0.16 at most with the holes twice as far apart, at the same coverage (21 holes, in PBEsol); by 0.03 eV on average and 0.10 at most with a thicker slab (9 holes, in PBEsol); by 0.01 eV on average and 0.08 at most with a finer k-mesh (15 holes, in PBEsol); by 0.03 eV on average and 0.13 at most with a cutoff of 600 eV and exact projectors (9 holes, in r²SCAN). Between our thin slabs of one compound, the distance of the substrate's own lines from each other varies by up to about 0.4 eV (0.7 in SrTiO₃). No shift of a surface species from a free molecule was checked against measurements, and such a one also has the error of the face's vacuum level. The lines are for this coverage, and include the field of the species in the other cells. In three PBEsol tests outside metals, a quarter of the coverage moved a line by 0.14 to 0.37 eV, or 14 to 27% of the species' change to the vacuum level. A line also depends on its structure: bonds 0.02 Å shorter moved one molecule's Hf 4f by 0.22 eV.", "substrate": {"about": "Its own lines are of a hole on one atom near the clean slab's middle, which is only 5 Å under its outermost atoms, moved by their initial-state shifts to the mean of that element's atoms there.", "binding_energy_eV": {"Al 2p3/2": {"r²SCAN": 79.2, "HSE06": 79.16, "PBEsol": 78.93}, "O 1s": {"r²SCAN": 536.03, "HSE06": 535.99, "PBEsol": 536.04}}, "standard_deviation_of_those_atoms'_levels_in_r²SCAN_eV": {"Al": 0.38, "O": 0.44}, "electronic_permittivity_in_the_slab's_middle_in_r²SCAN": 2.8, "change_of_the_vacuum_level_from_the_clean_face's_in_r²SCAN_eV": 0.34}, "lines": [{"line": "Ga 2p3/2", "atom": "Ga1", "which_is": "Ga in GaEt3, bonded to 3 C, and to O of the surface", "atoms_like_it_with_itself": 1, "bond_lengths_ang": {"C": [1.98, 1.99, 2.02], "surface O": [2.07]}, "height_over_the_clean_face's_outermost_heavy_atom_ang": 0.8, "binding_energy_eV": {"r²SCAN": 1121.0, "HSE06": 1120.99, "PBEsol": 1120.86}, "shifts": [{"from": "free GaEt3's Ga bonded to 3 C", "eV": {"r²SCAN": -1.77, "HSE06": -1.77, "PBEsol": -1.8}, "initial-state_part_in_r²SCAN_eV": -0.95, "final-state_part_in_r²SCAN_eV": -0.82}], "in_r²SCAN": {"bader_charge_without_and_with_the_hole_e": [1.32, 1.58], "species'_gain_of_bader_electrons_with_the_hole": 0.13, "correction_for_the_hole's_images_already_included_eV": 3.11}}, {"line": "C 1s", "atom": "C2", "which_is": "C in GaEt3, bonded to 2 H, C and Ga", "atoms_like_it_with_itself": 3, "bond_lengths_ang": {"H": [1.1, 1.1], "C": [1.53], "Ga": [1.99]}, "height_over_the_clean_face's_outermost_heavy_atom_ang": 1.2, "binding_energy_eV": {"r²SCAN": 288.33, "HSE06": 288.36, "PBEsol": 288.42}, "shifts": [{"from": "free GaEt3's C bonded to 2 H, C and Ga", "eV": {"r²SCAN": -1.15, "HSE06": -1.15, "PBEsol": -1.19}, "initial-state_part_in_r²SCAN_eV": -0.38, "final-state_part_in_r²SCAN_eV": -0.77}], "in_r²SCAN": {"bader_charge_without_and_with_the_hole_e": [-0.32, -1.15], "species'_gain_of_bader_electrons_with_the_hole": 0.1, "range_of_the_like_atoms'_initial-state_shifts_from_this_one_eV": [-0.15, 0.09], "correction_for_the_hole's_images_already_included_eV": 3.15}}, {"line": "C 1s", "atom": "C3", "which_is": "C in GaEt3, bonded to 3 H and C", "atoms_like_it_with_itself": 3, "bond_lengths_ang": {"H": [1.09, 1.09, 1.1], "C": [1.54]}, "height_over_the_clean_face's_outermost_heavy_atom_ang": 1.0, "binding_energy_eV": {"r²SCAN": 289.23, "HSE06": 289.24, "PBEsol": 289.22}, "shifts": [{"from": "free GaEt3's C bonded to 3 H and C", "eV": {"r²SCAN": -1.09, "HSE06": -1.09, "PBEsol": -1.12}, "initial-state_part_in_r²SCAN_eV": -0.18, "final-state_part_in_r²SCAN_eV": -0.91}], "in_r²SCAN": {"bader_charge_without_and_with_the_hole_e": [-0.02, -1.09], "species'_gain_of_bader_electrons_with_the_hole": 0.09, "range_of_the_like_atoms'_initial-state_shifts_from_this_one_eV": [-0.02, 0.12], "correction_for_the_hole's_images_already_included_eV": 3.11}}, {"line": "O 1s", "atom": "O4", "which_is": "surface O bonded to H and Al, and to Ga of the species", "atoms_like_it_with_itself": 1, "bond_lengths_ang": {"H": [0.96], "Al": [1.83], "species Ga": [2.07]}, "height_over_the_clean_face's_outermost_heavy_atom_ang": -0.6, "binding_energy_eV": {"r²SCAN": 536.99, "HSE06": 536.95, "PBEsol": 536.96}, "shifts": [{"from": "the substrate's own line", "eV": {"r²SCAN": 0.96, "HSE06": 0.96, "PBEsol": 0.92}, "initial-state_part_in_r²SCAN_eV": 0.44, "final-state_part_in_r²SCAN_eV": 0.52}], "in_r²SCAN": {"bader_charge_without_and_with_the_hole_e": [-1.4, null], "correction_for_the_hole's_images_already_included_eV": 2.97}}], "agreement_of_the_functionals": {"shifts_whose_sign_they_agree_on": 4, "shifts_whose_sign_they_disagree_on": 0, "their_mean_span": "0.04 eV, or 3% of the shifts' mean size"}, "clean_face's_top_atoms'_binding_energies_in_r²SCAN_eV": ["O bonded to H and 2 Al, 1.3 Å deep: 537.32", "O bonded to H and 2 Al, 2.4 Å deep: 537.54", "O bonded to H and Al, 0.0 Å deep: 536.31", "O bonded to H and Al, 0.5 Å deep: 537.19", "O bonded to H and 3 Al, 2.9 Å deep: 537.35", "O bonded to 3 Al, 2.8 Å deep: 535.97", "O bonded to 3 Al, 2.8 Å deep: 536.76", "O bonded to 2 Al, 2.5 Å deep: 535.84"], "structure": {"about": "In Å, with z along the outward normal. The atoms with lines are numbered, and the rest of the species and the slab's nearest atoms follow.", "cell_ang": [[10.363, 0.0, 0.0], [-0.074, 10.699, 0.0], [0.0, 0.0, 25.0]], "atoms": ["Ga1 0.00 0.00 0.00", "C2 -1.90 -0.45 0.38", "C3 -0.08 2.82 0.16", "O4 0.37 -1.45 -1.43", "C -2.20 -1.92 0.70", "H -3.26 -2.13 0.86", "H -1.87 -2.60 -0.10", "H -1.67 -2.23 1.61", "H -2.26 0.19 1.19", "H -2.44 -0.11 -0.51", "C 2.83 0.17 0.58", "C 1.53 -0.36 1.20", "H 2.78 1.25 0.44", "H 3.72 -0.03 1.19", "H 3.02 -0.28 -0.40", "H 1.62 -1.43 1.39", "H 1.37 0.11 2.18", "C 0.13 1.78 -0.95", "H -1.03 2.67 0.68", "H 0.72 2.77 0.91", "H -0.08 3.84 -0.24", "H 1.08 2.01 -1.44", "H -0.66 1.90 -1.70", "H 0.43 -2.30 -0.98", "Al 0.05 -1.60 -3.23", "H 0.80 0.50 -2.42", "H 6.06 -0.39 -0.57", "H -1.99 -1.59 -2.02", "H 4.14 2.44 -1.00", "H 7.80 3.88 -0.59", "O 0.94 0.10 -3.30", "O 5.61 -0.59 -1.39", "O 2.18 2.65 -3.66", "O -1.79 -1.89 -2.92", "O 0.69 -3.37 -3.26", "O 7.18 3.19 -0.83", "H -1.64 3.99 -3.46", "H 5.76 -2.36 -1.80", "O 3.77 0.02 -3.36", "O -0.25 4.49 -3.32", "O 4.69 2.29 -1.77", "O -0.58 2.19 -4.83", "Al 5.20 0.69 -2.49", "Al 0.60 3.34 -4.30", "Al 2.46 0.99 -4.13", "Al -2.49 1.95 -4.42", "O 6.05 -3.21 -2.20"]}, "run_times": ["the ground state of a slab in VASP, in PBEsol and then r²SCAN and then HSE06, with its answer to a field (133 atoms): 875 s on 16 vCPUs (Intel Xeon).", "a core hole of a slab in VASP, in PBEsol and then r²SCAN and then HSE06, 4 runs (133 atoms): 384 to 758 s each on 16 vCPUs (AMD EPYC)."]}